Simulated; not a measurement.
{"formula": "CuCl2·2H2O", "space_group": "Pmna", "property": "magnetic ground state among collinear orders", "method": {"name": "r²SCAN+U+rVV10 (U = 3 eV on Cu)", "program": "dft", "known_error": "It can choose the wrong order, or give one to a crystal that really has none, and on three antiferromagnets of divalent Cu in our tests, r²SCAN with a U made the strongest coupling 1.3 to 1.9 times the measured one. Its competing phases and elements may have used any of our builds. Put on one zero, their energies agreed within 0.13 meV per atom in nine of ten, but about one magnetic run in fifty ended in another state."}, "notes": ["The moments are spins alone, and a site's is that within a sphere whose radius is about 0.4 of its atom's shortest bond.", "In our tests on ten oxides and oxychlorides of divalent Cu, the gap in r²SCAN with a U missed measured ones by 0.4 eV on average, and was from 1.0 too narrow to 0.4 too wide."], "caution": "Some of these results are doubtful; see the notes after them.", "structure": {"cell": {"a": 7.986, "b": 3.686, "c": 7.234}, "sites": [["Cu", "2a", 0, 0, 0], ["O", "4e", 0.2415, 0, 0], ["H", "8i", 0.1879, 0.1402, 0.4159], ["Cl", "4h", 0, 0.3939, 0.2456]], "relaxed_in": "r²SCAN+U+rVV10 (U = 3 eV on Cu)", "starting_structure": "a measured one from the Crystallography Open Database"}, "values": {"magnetic_order": "antiferromagnetic", "kind_of_order_is_decided_in_this_method": true, "net_moment_μB_per_formula_unit": 0.0, "site_moments_μB": {"Cu": [0.71, -0.71], "Cl": [0.07, -0.07]}, "list_of_orders": [{"order": "the ground state's order (spins opposed in all of the Cu–Cu pairs at 3.69 Å, none at 5.39 Å and none at 7.23 Å)", "energy_meV_per_magnetic_atom": -1.1}, {"order": "spins opposed in all of the Cu–Cu pairs at 3.69 Å, half at 5.39 Å and none at 7.23 Å", "energy_meV_per_magnetic_atom": -0.9}, {"order": "spins opposed in all of the Cu–Cu pairs at 3.69 Å, all at 5.39 Å and none at 7.23 Å", "energy_meV_per_magnetic_atom": -0.7}, {"order": "spins opposed in none of the Cu–Cu pairs at 3.69 Å, half at 5.39 Å and all at 7.23 Å", "energy_meV_per_magnetic_atom": -0.6}, {"order": "parallel spins", "energy_meV_per_magnetic_atom": 0}]}, "measured": ["The measured magnetic order is antiferromagnetic, by magnetic susceptibility, on a powder, at low temperature (Schmitt et al., arXiv:0905.4038, 2009).", "A real order can be non-collinear, or repeat over a longer distance than any of the few arrangements that are calculated."], "ground_state": {"method": "r²SCAN+U+rVV10", "program": "dft", "energy_above_hull_meV_per_atom": 0}, "notes_on_the_results": {"notes": ["By their coarse meshes of k-points, the list's energies can be several meV off.", "Its volume ends 5% smaller than in the measured structure from which it began. The calculation leaves out thermal and zero-point expansion.", "Spins are opposed in all of the Cu–Cu pairs at 3.69 Å. The spins form alternating (010) layers, 3.7 Å apart.", "This is the lowest state found from nine collinear starts. The list's distances and energies, per Cu, are from rougher runs with fewer k-points, on the structure relaxed from parallel spins. With the full k-points, and relaxed only where that promised a gain, this state lies 1.0 meV per Cu below parallel spins. Relaxing this order promised next to no gain, so its structure is the one to which the parallel start relaxed. The list leaves out further states, from +0.3 up.", "The electrons with a U may settle in several states, and this is the lowest that a search found in this cell."]}}